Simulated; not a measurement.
{"formula": "MnSi", "space_group": "P2_13", "property": "the band gap in LAK, TASK, mTASK or HLE17, semilocal stand-ins for a hybrid", "method": {"name": "a meta-GGA made for gaps, starting from the crystal as relaxed in r²SCAN", "program": "VASP 6.6.1", "settings": {"functional": "TASK"}, "run_in": "TASK", "in_general": "Each meta-GGA is self-consistent on the ground state's structure and magnetic order, without spin–orbit coupling. In our tests against measured gaps, mean errors for s–p semiconductors and wide-gap insulators were: TASK +0.1 and −0.5 eV, mTASK +0.4 and +0.5, LAK −0.2 and −2.4, HLE17 −0.3 and −1.7, and r²SCAN −0.6 and −2.5. All were low for oxides with empty d shells, and TASK averaged −0.7 in oxides and fluorides. VASP gives the levels, and our own scripts find the band edges. Any check in GPAW calls Libxc through a wrapper of our own for LAK and HLE17, and makes some of its PAW files afresh."}, "structure": {"cell": {"a": 4.556}, "sites": [["Mn", "4a", 0.1109, 0.1109, 0.1109], ["Si", "4a", 0.4047, 0.4047, 0.4047]], "relaxed_in": "r²SCAN", "starting_structure": "a measured one from the Crystallography Open Database"}, "values": {"band_gap_in_TASK_in_eV": 0, "excess_of_the_least_direct_gap_over_the_band_gap_in_TASK_in_eV": null}, "notes_on_the_results": {"notes": ["Band gap in TASK, by VASP, on the structure and in the magnetic order that r²SCAN gave: none, so it is a metal. It keeps the ground state's symmetry and order of moments, so a gapped state with the orbitals or the charges ordered otherwise would be missed.", "Band gap in r²SCAN itself, by our DFT code in the ground state: none, so it is a metal.", "Moments within atomic spheres in TASK: Mn 2.47 μB (r²SCAN has 2.19), Si 0.20 μB (r²SCAN has 0.13)."]}, "run_times": {"this_calculation": ["VASP, TASK ground state and band-edge search, including its r²SCAN start (8 atoms, 250 k-points, spin-polarised): 3.6 min on 16 vCPUs (AMD EPYC)."]}}